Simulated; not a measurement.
{"formula": "Ba6AsP2O", "space_group": "P2_1/c", "property": "magnetic ground state among collinear orders", "method": {"name": "r²SCAN+rVV10", "program": "dft", "known_error": "On metals with no moment on V to Ni or in an f shell in our tests, it told rightly whether a magnet has a net moment or is an antiferromagnet in 4 of 7, gave moments to 7 of 18 that have no magnetic order, and made weak magnets' moments several times too large. Its competing phases and elements may have used any of our builds. Put on one zero, their energies agreed within 0.13 meV per atom in nine of ten, but about one magnetic run in fifty ended in another state."}, "notes": ["The moments are spins alone, and a site's is that within a sphere whose radius is about 0.4 of its atom's shortest bond.", "A label such as Ba1 counts that element's sites, in the structure's order.", "The polarisation is averaged over about 0.1 eV."], "caution": "Some of these results are doubtful; see the notes after them.", "values": {"magnetic_order": "ferromagnetic", "kind_of_order_is_decided_in_this_method": false, "net_moment_μB_per_formula_unit": 0.99, "magnetisation_T": 0.034, "site_moments_μB": {"Ba1": 0.04}, "spin_polarisation_at_fermi_level_percent": 95, "list_of_orders": [{"order": "parallel spins", "energy_meV_per_magnetic_atom": 0}, {"order": "no moments", "energy_meV_per_magnetic_atom": 16.9}]}, "structure": {"cell": {"a": 7.421, "b": 8.303, "c": 13.027, "beta": 122.4}, "sites": [["Ba", "4e", 0.121, 0.0528, 0.2678], ["Ba", "4e", 0.2754, 0.6719, 0.0695], ["Ba", "4e", 0.4107, 0.2002, 0.0718], ["As", "2a", 0, 0, 0], ["P", "4e", 0.3039, 0.0982, 0.7546], ["O", "2d", 0.5, 0, 0.5]], "relaxed_in": "r²SCAN+rVV10", "starting_structure": "a calculated one from the Alexandria database"}, "ground_state": {"method": "r²SCAN+rVV10", "program": "dft", "energy_above_hull_meV_per_atom": 111}, "notes_on_the_results": {"notes": ["By their coarse meshes of k-points, the list's energies can be several meV off.", "The magnetic order is undecided, since a rougher run with opposed spins, which are slight within the atomic spheres, ended near or below parallel spins and wasn't followed up. The values are for the lowest of the other states. DFT often gives a metal weak moments that the real one lacks, so this one's may not be real.", "No state is clearly lower than this one, of those found from seven collinear starts. The list's distances and energies, per magnetic atom, are from rougher runs with fewer k-points, on the structure relaxed from parallel spins. With the two compared states relaxed and with the full k-points, the best other state lies 15.1 meV per magnetic atom higher. Most of the moment lies outside the spheres of the atoms that count as magnetic, so these energies aren't couplings between those atoms' spins. One rougher run, whose opposed spins are slight within the atomic spheres, ended 1.2 meV per magnetic atom above parallel spins, and isn't counted among the other states. So parallel spins may lead by less or not at all. The atoms that count as magnetic here are 2/3 of the Ba.", "It isn't a half-metal: the minority spin has a gap of 1.18 eV, but the Fermi level lies 0.08 eV above it."]}}